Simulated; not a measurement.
{"series": "Guests put into the same voids of amorphous Co₅₀Zr₅₀", "what_changes": "the guest", "about": "These values are gathered from the members' own records, and the series may have further members that aren't given here. A pair of members is compared in the methods that have both. The methods disagree on it if two put it in opposite orders, each by more than any stated margin, and it's otherwise too close to tell if one is within that margin. Signs are counted likewise. A percentage is null where the mean size is within the margin. Agreement between methods doesn't show that they're right.", "quantities": [{"quantity": "the mean solution energy of an extra atom that was put into a void, against its element, in eV", "methods_and_checks": ["Plane-wave PAW DFT, on paths that a learned potential proposed, in cells of 100 to 120 atoms that learned potentials quenched. The other methods are single points on them, and PBEsol's and RPBE's are scaled to their own volumes. This missed its check. In 16 scored cases in glasses of metals alone, the main method's mean barrier was on average 48% from the measured activation energy of diffusion (Hahn et al., 1987; Dörner and Mehrer, 1991; Sharma et al., 1994; Faupel et al., 2003; Rigoni et al., 2024), and too low in all, where our mark was 20%. So these single hops' barriers and rates shouldn't be taken for those of long-range diffusion. Changes between guests in one glass were off by a mean of 0.18 eV, or 65% of their measured size, and 8 of the 8 over 0.3 eV had the right sign. Ag's mean barrier in CuZr was 32% over a doubtful measurement that we had set aside beforehand. No solution energy was checked. Sites differ, so in nitrides and carbides a case's mean solution energy has a standard error of about 0.24 eV (34% of its typical size), and its mean barrier one of 0.23 eV (18%). In other hosts those are 0.16 eV (26%) and 0.18 eV (16%)."]}, {"quantity": "the mean barrier of the lowest single hop that was found from where it came to rest, in eV", "methods_and_checks": ["Plane-wave PAW DFT, on paths that a learned potential proposed, in cells of 100 to 120 atoms that learned potentials quenched. The other methods are single points on them, and PBEsol's and RPBE's are scaled to their own volumes. This missed its check. In 16 scored cases in glasses of metals alone, the main method's mean barrier was on average 48% from the measured activation energy of diffusion (Hahn et al., 1987; Dörner and Mehrer, 1991; Sharma et al., 1994; Faupel et al., 2003; Rigoni et al., 2024), and too low in all, where our mark was 20%. So these single hops' barriers and rates shouldn't be taken for those of long-range diffusion. Changes between guests in one glass were off by a mean of 0.18 eV, or 65% of their measured size, and 8 of the 8 over 0.3 eV had the right sign. Ag's mean barrier in CuZr was 32% over a doubtful measurement that we had set aside beforehand. No solution energy was checked. Sites differ, so in nitrides and carbides a case's mean solution energy has a standard error of about 0.24 eV (34% of its typical size), and its mean barrier one of 0.23 eV (18%). In other hosts those are 0.16 eV (26%) and 0.18 eV (16%)."]}, {"quantity": "the mean energy at that hop's top, against the guest's element, in eV", "methods_and_checks": ["Plane-wave PAW DFT, on paths that a learned potential proposed, in cells of 100 to 120 atoms that learned potentials quenched. The other methods are single points on them, and PBEsol's and RPBE's are scaled to their own volumes. This missed its check. In 16 scored cases in glasses of metals alone, the main method's mean barrier was on average 48% from the measured activation energy of diffusion (Hahn et al., 1987; Dörner and Mehrer, 1991; Sharma et al., 1994; Faupel et al., 2003; Rigoni et al., 2024), and too low in all, where our mark was 20%. So these single hops' barriers and rates shouldn't be taken for those of long-range diffusion. Changes between guests in one glass were off by a mean of 0.18 eV, or 65% of their measured size, and 8 of the 8 over 0.3 eV had the right sign. Ag's mean barrier in CuZr was 32% over a doubtful measurement that we had set aside beforehand. No solution energy was checked. Sites differ, so in nitrides and carbides a case's mean solution energy has a standard error of about 0.24 eV (34% of its typical size), and its mean barrier one of 0.23 eV (18%). In other hosts those are 0.16 eV (26%) and 0.18 eV (16%)."]}]}